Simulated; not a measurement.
{"title": "Co-reactant's ligand exchange, on α-cristobalite SiO₂(101) with 4.9 single silanols per nm²: first AlMe₂(OiPr) monomer binds at O–H and loses Me as CH₄; and in this step H₂O₂ replaces the grafted group's Me with OOH, releasing CH₄", "sort": "co-reactant's ligand exchange", "process": "Steps of this sort occur in a co-reactant's half-cycle of atomic layer deposition. These molecules and this surface are one of many combinations that were calculated for comparison, and need not be a working process.", "equation": "O–AlMe(OiPr)* + H₂O₂ → O–Al(OiPr)(OOH)* + CH₄", "notation": "A star marks what is bound to the surface. The atoms before a grafted atom count the surface's hydrogens that its ligands have taken, and it may be bonded to more. Me is methyl and OiPr is isopropoxo.", "surface": "α-cristobalite SiO₂(101) with 4.9 single silanols per nm², carrying the product of O–H* + AlMe₂(OiPr) → O–AlMe(OiPr)* + CH₄. Its Al atom is bonded to one O and one OH of the face's own", "molecules": ["AlMe₂(OiPr), isopropoxodimethylaluminium (DMAI)", "H₂O₂, hydrogen peroxide", "CH₄, methane"], "series": [{"series": "on α-cristobalite SiO₂(101) with 4.9 single silanols per nm²: first a precursor of Al binds at O–H and loses Me as CH₄; and in this step H₂O₂ replaces the grafted group's Me with OOH, releasing CH₄", "what_changes": "the rest of the precursor", "here": "AlMe₂(OiPr) monomer"}, {"series": "on α-cristobalite SiO₂(101) with 4.9 single silanols per nm²: first AlMe₂(OiPr) monomer binds at O–H and loses Me as CH₄; and in this step HY replaces the grafted group's Me with Y, releasing CH₄", "what_changes": "the molecule HY", "here": "H₂O₂"}], "method": {"slab": "The slab was cut from the bulk crystal, with two sheets of tetrahedra. Its lowest layers are held at the bulk's places, and their cut bonds are capped with H. Its top was annealed with the learned potential PET-MAD-S 1.6, and r²SCAN+rVV10 then chose among several forms. The cell has r²SCAN+rVV10's own lattice constants. For this record DFT relaxed all but the 40 held atoms of the slab's 127 (AlSi₃₂C₄H₂₅O₆₅), in a periodic cell of 12.86 by 12.86 Å at 99° (1.63 nm²) that is 27.5 Å high. Any DFT that went into making the slab beforehand, as for its lattice constants, was done in our DFT code, another plane-wave PAW code.", "dft": "Plane-wave PAW DFT in VASP 6.6.1, with a cutoff of 500 eV, the Γ point alone, Gaussian smearing of 0.01 eV and a dipole correction. Each gas is one molecule in a box, at the same cutoff. The PAW datasets are VASP's Al, C_GW_new, H_GW, O_GW_new and Si, whose projectors are applied in real space on slabs. Structures were converged on r²SCAN+rVV10's own forces, to 0.03 eV/Å unless a doubt says otherwise, by our optimiser, in which a learned potential only chooses the next point. Each energy is then a single point from a fresh start, with its total moment held at a whole number. Where a closed shell on a slab had orbitals that polarise easily, or a narrow gap, a start with opposed moments was tried too, and a triplet if that won, if the gap was narrow or, in r²SCAN+rVV10, if one atom had filled and empty levels close together. A molecule with a small gap was tried at other total moments. Other methods began from r²SCAN+rVV10's moments, and on a slab kept an open shell's total. The lowest state is given, and that search can miss a lower one. The values in HSE06-D3(BJ), rev-vdW-DF2 and RPBE are such single points on r²SCAN+rVV10's structures, and not those methods' own minima or saddles. RPBE has no dispersion term, so can put a state that dispersion binds, as it does a large adsorbed molecule, far too high. Short launches in RPBE start each run, seed its spins, and print the charges of r²SCAN+rVV10's orbitals, which they then hold still. Their energies and forces, of which VASP can warn, aren't used.", "search": "Paths were searched with the potential PET-MAD (PET-MAD-S 1.6, learned from r²SCAN without spin), with D3(BJ) added. From 3 choices of reacting atoms it relaxed 201 poses with the bonds half made, tried to climb from 31 of them to saddles, and drove the bonds from 20 other starts, and found 40 paths, repeats included. The choices were of these sorts: at the grafted Al, with the molecule's hydrogen going straight to the Me; at the grafted Al, with the molecule's proton passed on by an OH bonded to one Si; at the grafted Al, with the molecule's proton passed on by an OH bonded to one Al and one Si. A second learned potential made 159 further searches for saddles and relaxed 200 poses of the adsorbed gas. The path that is given began as the second potential's proposal. 8 of the lowest paths were then tried in DFT. The record gives one that runs downhill from the gas if there is one, and otherwise the lowest, preferring those without side reactions. Each saddle has a negative curvature in DFT, and was followed down on both sides. A lower path, or another reaction altogether, may exist. Any barrier between the gas and the path's start wasn't searched for in DFT.", "zero_point_terms": "They are harmonic, from the vibrations of 13 atoms at and around the reacting bonds, with all the others held. Each is for r²SCAN+rVV10's own states, and needn't suit a method whose value is between others. DFT's are from central differences of 0.03 Å, which soften the turning of an X–H, so that a free H₂'s or HF's reads up to about 200i cm⁻¹. "}, "known_errors": ["This sort of step missed our check against measurements. Against 4 measured apparent activation energies, of silanes with silica's OH and of water with Al–CH₃, with zero-point terms added, r²SCAN+rVV10 was off by 0.27 eV on average (31% of their mean size), and too low in 2. On the same structures the error was 0.26 eV (30%) in HSE06-D3(BJ), 0.28 eV (33%) in rev-vdW-DF2, 0.48 eV (56%) in RPBE. Of 5 differences over 0.3 eV between those cases, r²SCAN+rVV10 had the right sign in 3, and was off by 0.45 eV (55%) on average. One reference was measured in supercritical CO₂, and one is our slope through two measured rates. No barrier of a metal precursor, or on a nitride, was checked. As a rough test of energies, one molecule's ligand exchanges in r²SCAN+rVV10 released this share of a whole cycle's measured heat, which includes the film's condensation: 72% for Al₂O₃. These checks, and any counts of repeated searches, are from calculations in our DFT code, another code. On our DFT code's structures for 81 cases, VASP's barriers and energies differed from that code's by a mean 0.016 eV in r²SCAN+rVV10 (1.4% of their mean size), by 0.009 eV or less in HSE06-D3(BJ) and RPBE (under 1%), and by 0.031 eV in rev-vdW-DF2 (3%). In the 38 quickest of 64 cases that were repeated whole, r²SCAN+rVV10's values differed by a median 0.013 eV (1%). But three of those searches ended with another path or site, and had values up to fourfold, or 1.5 eV, apart.", "In 97 random steps of this kind, searched with one potential, a second search with twice the tries found a path more than 0.1 eV lower, or one with no barrier, in 16, where barriers averaged 0.9 eV. Three slower ones hadn't ended, and neither search can find a mechanism that wasn't among its routes.", "In our DFT code, a finer k-mesh moved barriers and reaction energies by under 0.01 eV on average (under 1%), and by 0.17 eV at most.", "Energies are electronic ones, extrapolated to no smearing, with no zero-point, thermal or entropy terms and no spin–orbit coupling. They hold for this slab and coverage, and the slab's size wasn't varied for this case."], "doubts": ["Some of these results are doubtful; see the notes after them."], "reacting_bonds": {"site_and_mechanism": "at the grafted Al, with the molecule's hydrogen going straight to the Me", "bonds_to_form": ["H130–C113", "Al112–O128"], "bonds_to_break": ["O128–H130", "Al112–C113"]}, "outcome": "One saddle was found on the path.", "values": [{"quantity": "barrier", "definition": "The energy of the saddle less that of the adsorbed complex. The path itself starts 0.46 eV above the latter, and no barrier between those two was calculated.", "eV": {"r²SCAN+rVV10": 0.94, "HSE06-D3(BJ)": 1.14, "rev-vdW-DF2": 0.98, "RPBE": 1.27}, "agreement": "The slab's 3 methods with dispersion span 0.20 eV, or 21% of r²SCAN+rVV10's value.", "zero_point_term_to_add_eV": {"r²SCAN+rVV10": -0.11}}, {"quantity": "saddle's energy from the gas", "definition": "The energy of the saddle less that of the reactants apart. It's negative where the saddle lies below the gas's level.", "eV": {"r²SCAN+rVV10": 0.03, "HSE06-D3(BJ)": 0.3, "rev-vdW-DF2": 0.14, "RPBE": 0.9}, "agreement": "The slab's 3 methods with dispersion agree on the sign, and span 0.27 eV.", "zero_point_term_to_add_eV": {"r²SCAN+rVV10": -0.02}}, {"quantity": "reverse barrier", "definition": "The energy of the saddle less that of the path's end.", "eV": {"r²SCAN+rVV10": 1.86, "HSE06-D3(BJ)": 1.95, "rev-vdW-DF2": 1.85, "RPBE": 2.22}, "agreement": "The slab's 3 methods with dispersion span 0.10 eV, or 5% of r²SCAN+rVV10's value.", "zero_point_term_to_add_eV": {"r²SCAN+rVV10": -0.04}}, {"quantity": "adsorption energy", "definition": "The energy of the adsorbed complex less that of the reactants apart. It's negative where the gas binds, before it reacts. Only places near the reacting sites were searched.", "eV": {"r²SCAN+rVV10": -0.91, "HSE06-D3(BJ)": -0.84, "rev-vdW-DF2": -0.84, "RPBE": -0.37}, "agreement": "The slab's 3 methods with dispersion agree on the sign, and span 0.07 eV, or 8% of r²SCAN+rVV10's value. RPBE, without dispersion, has the same sign as r²SCAN+rVV10.", "zero_point_term_to_add_eV": {"r²SCAN+rVV10": 0.09}}, {"quantity": "reaction energy", "definition": "The energy of the products apart less that of the reactants apart. It's negative where the step releases energy. The surface after was relaxed from this path's end, and may not be in its lowest form.", "eV": {"r²SCAN+rVV10": -1.7, "HSE06-D3(BJ)": -1.52, "rev-vdW-DF2": -1.6, "RPBE": -1.4}, "agreement": "The slab's 3 methods with dispersion agree on the sign, and span 0.18 eV, or 11% of r²SCAN+rVV10's value. RPBE, without dispersion, has the same sign as r²SCAN+rVV10.", "zero_point_term_to_add_eV": {"r²SCAN+rVV10": 0.01}}, {"quantity": "reaction energy before anything leaves", "definition": "The energy of the path's end less that of the reactants apart.", "eV": {"r²SCAN+rVV10": -1.83, "HSE06-D3(BJ)": -1.65, "rev-vdW-DF2": -1.71, "RPBE": -1.32}, "agreement": "The slab's 3 methods with dispersion agree on the sign, and span 0.18 eV, or 10% of r²SCAN+rVV10's value. RPBE, without dispersion, has the same sign as r²SCAN+rVV10.", "zero_point_term_to_add_eV": {"r²SCAN+rVV10": 0.02}}, {"quantity": "desorption energy of what leaves", "definition": "The energy of the products apart less that of the path's end. It includes the surface's relaxation afterwards, and no barrier to it was searched for.", "eV": {"r²SCAN+rVV10": 0.13, "HSE06-D3(BJ)": 0.13, "rev-vdW-DF2": 0.12, "RPBE": -0.08}, "agreement": "The slab's 3 methods with dispersion agree on the sign, and span 0.01 eV, or 8% of r²SCAN+rVV10's value. RPBE, without dispersion, has the opposite sign to r²SCAN+rVV10.", "zero_point_term_to_add_eV": {"r²SCAN+rVV10": -0.01}}], "rate_constants": {"about": "log₁₀ of rates in s⁻¹ over one saddle at one site, by harmonic transition-state theory. Each takes its method's energies, and r²SCAN+rVV10's quantum vibrations of the atoms that the zero-point terms cover, with those under 50 cm⁻¹ raised to that. The spread is that of the methods with dispersion. It isn't the whole error, since tunnelling, other paths, anharmonic motion and the other atoms' entropy are left out. None is given where a barrier is too low for the theory, or from a molecule that the method binds by under 3kT. They haven't been checked against measurements, and aren't rates of growth or etching.", "tables": [{"of": "From the gas over the saddle. It's for a free site and an ideal gas at 1 Torr, and holds while adsorbed molecules mostly desorb again. None is given where they would mostly fill the site.", "rates": [{"celsius": 100, "log10_per_second": {"r²SCAN+rVV10": 0.1, "HSE06-D3(BJ)": -3.5, "rev-vdW-DF2": -1.3, "RPBE": -11.7}, "spread_in_decades": 3.6}, {"celsius": 200, "log10_per_second": {"r²SCAN+rVV10": 0.0, "HSE06-D3(BJ)": -2.8, "rev-vdW-DF2": -1.1, "RPBE": -9.3}, "spread_in_decades": 2.8}, {"celsius": 300, "log10_per_second": {"r²SCAN+rVV10": 0.0, "HSE06-D3(BJ)": -2.4, "rev-vdW-DF2": -0.9, "RPBE": -7.7}, "spread_in_decades": 2.4}, {"celsius": 400, "log10_per_second": {"r²SCAN+rVV10": 0.0, "HSE06-D3(BJ)": -2.0, "rev-vdW-DF2": -0.8, "RPBE": -6.5}, "spread_in_decades": 2.0}]}, {"of": "From the adsorbed complex over the saddle. The molecule can desorb instead, so this doesn't rank gases by how readily they react.", "rates": [{"celsius": 100, "log10_per_second": {"r²SCAN+rVV10": 0.6, "HSE06-D3(BJ)": -2.1, "rev-vdW-DF2": 0.1, "RPBE": -3.9}, "spread_in_decades": 2.7}, {"celsius": 200, "log10_per_second": {"r²SCAN+rVV10": 2.9, "HSE06-D3(BJ)": 0.8, "rev-vdW-DF2": 2.5, "RPBE": -0.6}, "spread_in_decades": 2.1}, {"celsius": 300, "log10_per_second": {"r²SCAN+rVV10": 4.4, "HSE06-D3(BJ)": 2.6, "rev-vdW-DF2": 4.1, "RPBE": 1.5}, "spread_in_decades": 1.8}, {"celsius": 400, "log10_per_second": {"r²SCAN+rVV10": 5.5, "HSE06-D3(BJ)": 4.0, "rev-vdW-DF2": 5.2, "RPBE": 3.0}, "spread_in_decades": 1.5}]}, {"of": "Backwards from the path's end over the saddle. The molecule can desorb instead, so this doesn't rank gases by how readily they react.", "rates": [{"celsius": 100, "log10_per_second": {"r²SCAN+rVV10": -14.7, "HSE06-D3(BJ)": -15.9, "rev-vdW-DF2": -14.5, "RPBE": null}, "spread_in_decades": 1.4}, {"celsius": 200, "log10_per_second": {"r²SCAN+rVV10": -9.6, "HSE06-D3(BJ)": -10.6, "rev-vdW-DF2": null, "RPBE": null}}]}]}, "notes": ["A separate search over sites and conformers found no product of this equation alone that lies more than 0.05 eV below this path's.", "HSE06-D3(BJ)'s exact exchange is on VASP's coarser grid (PRECFOCK = Fast). "], "states": {"about": "All of these are r²SCAN+rVV10's, unless a key names another method. An atom's number is its place in the cell, and a bonded neighbour is any atom within about 1.3 times the sum of the covalent radii, which at a saddle can be a mere contact. Energies count from the surface before the step, with any arriving gas far away. An imaginary wavenumber is from DFT's curvature along a direction that the optimiser's model gave, so its size is roughly a lower limit. Stiff vibrations are the harmonic ones above 1300 cm⁻¹, of the atoms around the reacting bonds alone. A slab's gap and edges are those of the whole thin slab at its k-points, surface states and underside included, so they aren't the material's own. Where a molecule has no bound empty level, its LUMO is a state of its box. The dipole is the whole cell's, and is positive where its positive end is on top. Bader's charges are from VASP's smooth valence density, in basins that critic2 found, and in tests lay up to 0.23 e from those of our DFT code (about 6% of Si's, and 10% of H's). ", "in_order": [{"state": "the surface before the step", "is": "a minimum", "lengths_Å": {"Al112–C113": 1.94}, "stiff_vibrations_per_cm": [1441, 1446, 3003, 3076, 3083, 3618], "bonded_neighbours_Å": {"Al112": "O98 1.73, O120 1.74, O105 1.98, C113 1.94", "C113": "H114 1.10, H115 1.10, H116 1.10, Al112 1.94"}, "bader_charges_e": {"Al112": 2.42, "C113": -0.6}, "gap_eV": {"r²SCAN+rVV10": 5.27, "HSE06-D3(BJ)": 6.21}, "band_edges_from_the_vacuum_eV": {"r²SCAN+rVV10": {"highest_filled": -6.75, "lowest_empty": -1.47}, "HSE06-D3(BJ)": {"highest_filled": -7.51, "lowest_empty": -1.3}}, "dipole_e_Å": 0.03}, {"state": "the arriving gas", "is": "a molecule of H₂O₂", "lengths_Å": {"O128–H130": 0.97}, "stiff_vibrations_per_cm": [1327, 1430, 3727, 3729], "bonded_neighbours_Å": {"O128": "H130 0.97, O129 1.45", "H130": "O128 0.97"}, "bader_charges_e": {"O128": -0.61, "H130": 0.61}, "homo_lumo_gap_eV": {"r²SCAN+rVV10": 5.93, "HSE06-D3(BJ)": 7.35}}, {"state": "the adsorbed complex", "is": "a minimum off the path, the lowest that was found with the gas whole, which may lie at another site", "energy_eV": -0.91, "lengths_Å": {"O128–H130": 0.97, "H131–O107": 1.64, "O128–H102": 1.66}, "bonded_neighbours_Å": {"H102": "O105 1.00", "O107": "H110 0.97, Si83 1.65", "O128": "H130 0.97, O129 1.45", "H130": "O128 0.97", "H131": "O129 1.00"}, "bader_charges_e": {"H102": 0.68, "O107": -1.49, "O128": -0.69, "H130": 0.67, "H131": 0.68, "sum over the atoms from the gas": 0.02}, "gap_eV": {"r²SCAN+rVV10": 4.47, "HSE06-D3(BJ)": 5.86}, "dipole_e_Å": 0.29}, {"state": "the path's start", "is": "a minimum", "energy_eV": -0.44, "lengths_Å": {"H130–C113": 2.3, "Al112–O128": 2.79, "O128–H130": 0.97, "Al112–C113": 1.96}}, {"state": "the saddle", "is": "a saddle", "energy_eV": 0.03, "lengths_Å": {"H130–C113": 1.45, "Al112–O128": 2.07, "O128–H130": 1.18, "Al112–C113": 2.13}, "angles_deg": {"O128–H130–C113": 160, "Al112–C113–H130": 60, "H130–O128–Al112": 64, "C113–Al112–O128": 76}, "imaginary_wavenumber_per_cm": 918, "bonded_neighbours_Å": {"Al112": "O98 1.73, O120 1.76, O105 1.96, O128 2.07, H130 1.88, C113 2.13", "C113": "H115 1.09, H114 1.10, H116 1.10, Al112 2.13", "O128": "H130 1.18, O129 1.47, Al112 2.07", "H130": "O128 1.18, Al112 1.88"}, "bader_charges_e": {"Al112": 2.48, "C113": -0.66, "O128": -0.7, "H130": 0.47}, "gap_eV": {"r²SCAN+rVV10": 4.91, "HSE06-D3(BJ)": 6.01}, "dipole_e_Å": 0.14}, {"state": "the path's end", "is": "a minimum", "energy_eV": -1.83, "lengths_Å": {"H130–C113": 1.09, "Al112–O128": 1.79, "O128–H130": 2.75, "Al112–C113": 3.39}, "bonded_neighbours_Å": {"Al112": "O98 1.71, O120 1.72, O128 1.79, O105 1.87", "C113": "H116 1.09, H114 1.09, H130 1.09, H115 1.09", "O128": "O129 1.47, Al112 1.79", "H130": "C113 1.09"}, "bader_charges_e": {"Al112": 2.48, "C113": -0.07, "O128": -0.75, "H130": 0.04}, "gap_eV": {"r²SCAN+rVV10": 5.28, "HSE06-D3(BJ)": 6.53}, "dipole_e_Å": -0.11}, {"state": "the surface after the step", "is": "a minimum", "lengths_Å": {"Al112–O128": 1.78}, "stiff_vibrations_per_cm": [1385, 2262, 3493], "bonded_neighbours_Å": {"Al112": "O98 1.71, O120 1.72, O128 1.78, O105 1.87", "O128": "O129 1.47, Al112 1.78"}, "bader_charges_e": {"Al112": 2.48, "O128": -0.74}, "gap_eV": {"r²SCAN+rVV10": 5.26, "HSE06-D3(BJ)": 6.57}, "band_edges_from_the_vacuum_eV": {"r²SCAN+rVV10": {"highest_filled": -7.08, "lowest_empty": -1.81}, "HSE06-D3(BJ)": {"highest_filled": -7.99, "lowest_empty": -1.42}}, "dipole_e_Å": -0.13}, {"state": "the leaving gas", "is": "a molecule of CH₄", "lengths_Å": {"H130–C113": 1.09}, "bonded_neighbours_Å": {"C113": "H114 1.09, H116 1.09, H130 1.09, H115 1.09", "H130": "C113 1.09"}, "bader_charges_e": {"C113": 0.03, "H130": 0.0}, "homo_lumo_gap_eV": {"r²SCAN+rVV10": 9.68, "HSE06-D3(BJ)": 10.15}}]}, "structures": {"about": "Positions in Å of the reacting groups and the atoms that hold them, with the vacuum along +z. The slab is periodic in its plane, so two bonded atoms may be printed a cell apart. The minima and saddles are r²SCAN+rVV10's.", "the path's start": "O98 1.60 11.42 13.87; O105 4.51 11.85 14.22; Al112 2.75 11.98 15.05; C113 2.68 11.20 16.85; H114 2.36 11.95 17.57; H115 3.62 10.79 17.23; H116 1.93 10.40 16.92; O120 2.67 13.72 15.20; O128 3.56 9.32 14.88; O129 4.92 9.63 15.29; H130 3.13 9.23 15.75; H131 5.36 8.88 14.78", "the saddle": "O98 1.55 11.35 13.84; O105 4.57 11.84 14.23; Al112 2.77 11.73 14.99; C113 2.20 11.17 16.97; H114 1.21 11.60 16.83; H115 2.78 11.82 17.62; H116 2.03 10.25 17.54; O120 2.66 13.46 15.29; O128 3.38 9.76 15.14; O129 4.80 9.75 15.49; H130 2.87 10.22 16.11; H131 5.06 8.95 14.95", "the path's end": "O98 1.61 11.31 13.80; O105 4.55 11.77 14.16; Al112 2.84 11.72 14.92; C113 0.17 10.94 16.85; H114 -0.19 11.49 15.98; H115 0.89 11.55 17.40; H116 -0.67 10.69 17.50; O120 2.51 13.29 15.54; O128 3.33 10.40 16.02; O129 4.72 10.01 15.75; H130 0.66 10.01 16.53; H131 4.61 9.16 15.27"}, "notes_on_the_results": {"doubts": ["The path's start lies 0.46 eV above the adsorbed complex. No path up to it was converged, so a higher saddle may lie there. Or a much easier way may start from that complex.", "Another proposed path, which might be lower, came to nothing in DFT. It reacted in another way first."]}, "run_times": ["search for the lowest product with the learned potential PET-MAD and D3(BJ), 2 runs (131 to 132 atoms): 428 to 1,055 s each on 16 vCPUs (AMD EPYC).", "first guesses at the step's saddles with the learned potential PET-MAD and D3(BJ), 2 runs (131 to 132 atoms): 555 to 610 s each on 16 vCPUs (AMD EPYC).", "relaxations with a learned potential, and not DFT, 3 runs (126 to 131 atoms): 24 to 62 s each on one shared H100.", "checks of the proposed structures with the learned potential PET-MAD and D3(BJ), 3 runs (131 to 132 atoms): 58 to 381 s each on 8 vCPUs (AMD EPYC).", "r²SCAN+rVV10 relaxation in VASP, with the learned potential PET-MAD choosing the steps (112 atoms): 765 s on 16 vCPUs (AMD EPYC).", "r²SCAN+rVV10 single point in VASP, after a rough start in RPBE, 19 runs (112 to 131 atoms): 273 to 458 s each on 32 vCPUs (AMD EPYC, Intel Xeon).", "r²SCAN+rVV10 relaxation of a molecule in VASP, with the learned potential PET-MAD choosing the steps, 4 runs (4 to 20 atoms): 111 to 2,907 s each on 8 vCPUs (AMD EPYC, Intel Xeon).", "r²SCAN+rVV10 single point of a molecule in VASP, after a rough start in RPBE, 4 runs (4 to 20 atoms): 82 to 180 s each on 8 vCPUs (AMD EPYC).", "r²SCAN+rVV10 relaxation in VASP, with the learned potential PET-MAD choosing the steps, 15 runs (126 to 131 atoms): 385 to 1,883 s each on 32 vCPUs (AMD EPYC, Intel Xeon).", "search for the step's paths with the learned potential PET-MAD and D3(BJ) (131 atoms): 4,754 s on 16 vCPUs (AMD EPYC).", "searches for saddles and their ends with a learned potential, and not DFT, 3 runs (131 atoms): 17 to 578 s each on one shared H100.", "turning groups about their bonds, with no energies: 3 s on 4 vCPUs (AMD EPYC).", "r²SCAN+rVV10 search for saddles and their ends in VASP, with the learned potential PET-MAD choosing the steps (131 atoms): 48,742 s on 32 vCPUs (AMD EPYC).", "rev-vdW-DF2 single point of a molecule in VASP, after a rough start in RPBE, 2 runs (4 to 5 atoms): 38 to 39 s each on 8 vCPUs (AMD EPYC, Intel Xeon).", "RPBE single point of a molecule in VASP, after a rough start in RPBE, 2 runs (4 to 5 atoms): 16 to 22 s each on 8 vCPUs (AMD EPYC, Intel Xeon).", "HSE06-D3(BJ) single point of a molecule in VASP, after a rough start in RPBE, 2 runs (4 to 5 atoms): 27 to 31 s each on 8 vCPUs (AMD EPYC, Intel Xeon).", "rev-vdW-DF2 single point in VASP, after a rough start in RPBE, 5 runs (126 to 131 atoms): 197 to 253 s each on 16 vCPUs (AMD EPYC, Intel Xeon).", "RPBE single point in VASP, after a rough start in RPBE, 5 runs (126 to 131 atoms): 172 to 269 s each on 16 vCPUs (AMD EPYC, Intel Xeon).", "HSE06-D3(BJ) single point in VASP, after a rough start in RPBE, 5 runs (126 to 131 atoms): 417 to 635 s each on 32 vCPUs (AMD EPYC, Intel Xeon).", "r²SCAN+rVV10 force constants by finite differences in VASP, 5 runs (126 to 131 atoms): 3,861 to 16,224 s each on 32 vCPUs (AMD EPYC, Intel Xeon).", "r²SCAN+rVV10 force constants by finite differences in VASP, 2 runs (4 to 5 atoms): 575 to 717 s each on 8 vCPUs (AMD EPYC)."]}